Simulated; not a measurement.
{"fragment": "CH3", "formula": "CH3", "covered_by": "Cl*, 6 in the cell, or 6.6 a nm²", "face": "CoAl(110)", "about": "Part of a network of reactions for the thermal atomic layer deposition of CoAl on itself. The slab was cut from the crystal at rev-vdW-DF2's lattice (a = 2.839 Å), and is 6.2 Å thick, with its lowest 50% of atoms held and Al and Co outermost. It's the face that NiAl and RhAl have lowest in rev-vdW-DF2, and its surface energy is 5% above that of CoAl's own lowest, (210), at the middle of the film's range of chemical potentials. In rev-vdW-DF2's tests of this slab with Cl, CO and an adatom, a finer k-mesh than the energies' moved an energy of adsorption by up to 0.02 eV (0.8%), a wider cell (where the site was the same) by 0.006 eV (0.3%), and more held layers by 0.04 eV (1.9%), where the percentages are of those energies' mean size. The clean slab has no moment in rev-vdW-DF2, but r²SCAN+rVV10 has a magnetic state that is 41 meV an atom lower, which isn't used.", "method": "Plane-wave PAW DFT in our DFT code. rev-vdW-DF2 made the structures and vibrations, from starts that learned potentials proposed, and r²SCAN+rVV10, optB88-vdW and RPBE are single points on those structures. optB88-vdW is close kin to rev-vdW-DF2, so their agreement shows little. RPBE has no dispersion, so it binds large fragments too weakly, to the slab and to each other. A star marks what is adsorbed. Energies are electronic, with no zero-point energy unless they say so. PET-MAD ran with D3 dispersion. The slab is Al32Co32, with its lowest 32 atoms held, in a cell of 0.91 nm² by 22.5 Å, with a dipole correction. Its k-mesh is 2×2 shifted for structures and 3×3 shifted for energies, which are extrapolated from a Gaussian smearing of 0.2 eV. Each energy had a search for lower electronic states. rev-vdW-DF2's also tested for a magnet, and the other methods have spin only where it found one. In a bond or a structure the slab's atoms are marked (s) and the layer's (l), and z is from the slab's highest atom under the layer alone. Atoms count as bonded within 1.22 times the sum of their covalent radii plus 0.1 Å, and hollows of different stacking aren't told apart. Wavenumbers are with the slab held still, so by the reduced mass the stretch of a bond to one of its atoms is too low, by up to about half where that atom is much the lighter. The layer is held still too, so the stretch of a heavy atom's bond to one of its light atoms can be several times too low. The layer's copies are spectators, and whatever the equation names is added to them. Every structure has that same count, which stay whole on the slab but are arranged anew, and its energy is taken against the layer alone, as its own search arranged it, which needn't be the lowest way. What is added can squeeze the spectators into the rest of a small cell, which can cost more than on a wide face at this coverage. Only a metal atom that is added, bare or in a complex, may bond to spectators, and not if one of its ligands is their like. Any other bond to one counts as another species, and so as another step. Whether such a layer would form, or last at a process's temperature, isn't tested here.", "the_layer_alone_in_rev-vdW-DF2": {"copies_by_their_bonds": {"Cl to 2 Al and 1 Co": 2, "Cl to 1 Al and 2 Co": 2, "Cl to 1 Al and 1 Co": 2}}, "known_errors": ["Against 9 binding energies of H, O and small molecules on Ru, Rh and Ir, derived from measurements, the mean absolute error was 0.33 eV (29% of the mean size) in rev-vdW-DF2, 0.49 (43%) in r²SCAN+rVV10, 0.33 (29%) in optB88-vdW and 0.29 (25%) in RPBE. In rev-vdW-DF2, all of them were too strong. RPBE's error is mostly that of NH₃ and two alkanes, which it binds too weakly or not at all. In rev-vdW-DF2, 7 differences between them of over 0.2 eV (0.61 on average) were 25% off, and 100% had the right sign. So rev-vdW-DF2 missed our pass mark (0.2 eV and 25%, with differences under 50% off and 85% right in sign). Trends between faces are barely tested. No measured case had a halogen, a precursor or a large ligand, or was on Mo or a compound.", "That check is of clean faces. Among spectators only two values were checked, water's binding among O on Ru and CO's barrier to burning among O on Rh (with 0.44 of a layer, against the measured 0.5), and the mean absolute error was 0.18 eV (20% of the mean size) in rev-vdW-DF2, 0.33 (37%) in r²SCAN+rVV10, 0.18 (21%) in optB88-vdW and 0.27 (30%) in RPBE. These are too few for a pass.", "A lower arrangement may exist. A fragment that is no step's reactant has seldom had such a start.", "Of 161 random states and tops on covered faces, a search twice as long from another seed found one lower by over 0.1 eV for 29 (18%), by 1.12 eV at most, and only a higher one for 25. It found one for 1 of the 2 that had none.", "In 14 random cases with no spin in the narrower cells, VASP's r²SCAN+rVV10 gave the saddles' heights over their two ends within 0.008 eV of this program's on average (1.0% of their mean size), and 0.04 eV at worst."], "search": "The learned potential PET-MAD relaxed 72 starts, and then 32 changes to the lowest. Some were set aside, as it bonded to a spectator (17 starts). Another learned potential relaxed the lowest again. DFT relaxed 5 of the proposed structures.", "reaction": "CH3(g) → CH3*", "its_energy_eV": {"covered": {"rev-vdW-DF2": -1.57, "r²SCAN+rVV10": -1.47, "optB88-vdW": -1.47, "RPBE": -0.78, "range": "0.79 eV, 60% of their mean size (0.10 eV without RPBE)", "signs": "agree"}, "clean": {"rev-vdW-DF2": -2.3, "r²SCAN+rVV10": -2.32, "optB88-vdW": -2.18, "RPBE": -1.69}}, "rise_from_the_clean_face_eV": {"rev-vdW-DF2": 0.73, "r²SCAN+rVV10": 0.84, "optB88-vdW": 0.71, "RPBE": 0.91, "range": "0.20 eV, 25% of their mean size (0.13 eV without RPBE)", "signs": "agree"}, "in_rev-vdW-DF2": {"bonded": "C to 1 Al and 2 Co; H to 1 Co", "bonded_on_the_clean_face": "C to 1 Al and 2 Co", "bonds_to_the_slab_Å": {"C1–Co(s)": [2.12, 2.23], "C1–Al(s)": [2.2], "H2–Co(s)": [1.8]}, "own_bonds_Å": {"C1–H2": 1.15, "C1–H3": 1.11, "C1–H4": 1.1}, "bader_charge_e": -0.49, "bader_charges_e": {"C1": -0.6, "H2": 0.02, "H3": 0.03, "H4": 0.07}, "work_function_eV": {"the_layer_alone": 5.31, "with_it": 5.15}, "wavenumbers_cm-1": "195 268 375 448 618 739 1229 1300 1418 2462 2848 2993", "to_the_nearest_spectators_Å": ["H4–Cl(l) 2.63", "H3–Cl(l) 2.71", "H2–Cl(l) 2.83"], "structure_Å": "C1 0.00 0.00 1.46; H2 0.96 0.62 1.58; H3 -0.77 0.60 2.00; H4 0.18 -0.86 2.12; Al(s) -1.34 0.71 -0.14; Co(s) 1.11 0.66 -0.22; Co(s) -0.46 -1.54 -0.09; Cl(l) -0.98 -3.18 1.67; Cl(l) -3.33 -0.25 1.83; Cl(l) 3.27 2.23 1.89"}, "run_times": ["a search for a fragment's layers with the learned potential PET-MAD (80 atoms): 1,915 s on 16 vCPUs (AMD EPYC).", "anneals by molecular dynamics, and relaxations with a learned potential, and not DFT (70 atoms): 101 s on one shared H100.", "relaxations with a learned potential, and not DFT, 2 runs (70 to 74 atoms): 1 to 2 s each on one shared H100.", "rev-vdW-DF2 relaxation of a slab in our DFT code, 10 runs (70 to 74 atoms): 36 to 232 s each on 16 vCPUs (AMD EPYC, Intel Xeon).", "rev-vdW-DF2 single point on a slab in our DFT code, with a search for lower electronic states, 4 runs (70 to 74 atoms): 55 to 773 s each on 16 vCPUs (AMD EPYC, Intel Xeon).", "a search for a fragment's poses with the learned potential PET-MAD (68 atoms): 111 s on 16 vCPUs (AMD EPYC).", "a search for a fragment's poses among spectators with the learned potential PET-MAD (74 atoms): 304 s on 16 vCPUs (Intel Xeon).", "r²SCAN+rVV10 single point on a slab in our DFT code, with a search for lower electronic states, 2 runs (70 to 74 atoms): 97 to 139 s each on 16 vCPUs (AMD EPYC).", "optB88-vdW single point on a slab in our DFT code, with a search for lower electronic states, 2 runs (70 to 74 atoms): 33 to 67 s each on 16 vCPUs (AMD EPYC, Intel Xeon).", "RPBE single point on a slab in our DFT code, with a search for lower electronic states, 2 runs (70 to 74 atoms): 24 to 32 s each on 16 vCPUs (AMD EPYC).", "rev-vdW-DF2 force constants of an adsorbate by finite differences in our DFT code (74 atoms): 190 s on 16 vCPUs (AMD EPYC)."]}